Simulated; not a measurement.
{"formula": "Rb2NbI2Cl4", "space_group": "Fmmm", "property": "relaxed structure and formation energy", "method": {"name": "r²SCAN+rVV10", "program": "dft"}, "notes": ["The values with spin–orbit coupling rest on a further run, with no atom moved and the spins started along c. All the others leave it out.", "The hull is built from a list of measured and predicted phases of these elements, in the same method. Most of those were relaxed by a learned potential and then loosely by DFT, which in a few left the potential's cell as it was.", "In our tests the cohesive energies of 22 transition metals missed by 0.4 eV per atom on average, and a compound carries its elements' errors in proportion.", "A label such as Cl1 counts that element's sites, in the structure's order.", "The formation energy is relative to bcc Rb, bcc Nb, solid I₂ and Cl₂ molecules.", "Our list of phases has no other structure of this formula, so none was compared.", "Its gap is called direct or indirect in the zone of the magnetic cell, which is twice as large as the crystal's primitive cell and folds its bands.", "Without a U, the gap in r²SCAN+rVV10 of a compound with moments on an open d shell can be several times too narrow.", "r²SCAN+rVV10 can choose the wrong magnetic order, or give one to a crystal that really has none."], "values": {"formation_energy_eV_per_atom": -1.688, "energy_above_hull_meV_per_atom": 17, "cohesive_energy_eV_per_atom": 3.53, "band_gap_eV": 0.38, "gap_is_direct": false, "least_direct_gap_eV": 0.39, "density_g_per_cm3": 3.72, "volume_Å3_per_atom": 32.68, "magnetic_order": "antiferromagnetic", "kind_of_order_is_decided_in_this_method": true, "net_moment_μB_per_formula_unit": 0.0, "formation_energy_with_spin_orbit_eV_per_atom": -1.683, "band_gap_with_spin_orbit_eV": 0.37, "dimensions_of_bonding": 3, "is_polar": false, "nearest_neighbours_Å": {"Nb–Cl": 2.37, "Nb–I": 2.83, "Rb–Cl": 3.69}, "neighbours": {"Rb": "8 Cl (4 at 3.69 and 4 at 3.82 Å) and 4 I at 3.71 Å [RbCl₈I₄ cuboctahedron]", "Nb": "4 Cl (2 at 2.37 and 2 at 2.45 Å) and 2 I at 2.83 Å [NbCl₄I₂ octahedron]", "I": "1 Nb at 2.83 Å and 4 Rb at 3.71 Å", "Cl1": "1 Nb at 2.37 Å and 4 Rb at 3.82 Å", "Cl2": "1 Nb at 2.45 Å and 4 Rb at 3.69 Å"}, "lowest_mixture_of_other_formulas": [{"formula": "Rb2NbCl6", "space_group": "Fm-3m", "share_of_atoms": 0.667, "formation_energy_eV_per_atom": -2.006, "structure_is_from": "the Materials Project"}, {"formula": "Rb2NbI6", "space_group": "C2/m", "share_of_atoms": 0.333, "formation_energy_eV_per_atom": -1.103, "structure_is_by_analogy": true}], "energy_above_that_mixture_meV_per_atom": 17}, "structure": {"cell": {"a": 10.074, "b": 10.865, "c": 10.748}, "sites": [["Rb", "8f", 0.25, 0.25, 0.25], ["Nb", "4a", 0, 0, 0], ["I", "8i", 0, 0, 0.2632], ["Cl", "8g", 0.2354, 0, 0], ["Cl", "8h", 0, 0.2255, 0]], "relaxed_in": "r²SCAN+rVV10", "before_relaxation": {"source": "a calculated one, made by putting other elements into a structure from the Materials Project or the Crystallography Open Database and relaxing it with the learned potential PET-OMat", "space_group": "Fmmm", "cell": {"a": 10.71, "b": 10.995, "c": 11.093}, "sites": [["Rb", "8f", 0.25, 0.25, 0.25], ["Nb", "4a", 0, 0, 0], ["I", "8i", 0, 0, 0.2566], ["Cl", "8g", 0.2256, 0, 0], ["Cl", "8h", 0, 0.2219, 0]]}}, "notes_on_the_results": {"notes": ["DFT reaches this structure both by itself and after a learned potential has taken the relaxation's first steps. No distortion of lower symmetry was looked for, except any that an order of spins or orbitals brings, so the crystal may be unstable against one.", "Spin–orbit coupling changes the gap by at most a third, and on average narrows the direct gaps by under a third of the least one, so the bands are taken not to be inverted by it."], "on_the_method": {"known_error": "On compounds with a large volume per atom in our tests, it missed measured formation enthalpies by 0.06 eV per atom and volumes by 1.7% on average. Its competing phases and elements may have used any of our builds. Put on one zero, their energies agreed within 0.13 meV per atom in nine of ten, but about one magnetic run in fifty ended in another state."}}, "run_times": {"relaxation_and_ground_state": ["The learned potential PET-MAD, first guess at the structure, which DFT may not use (9 atoms): 10 s on 4 vCPUs (AMD EPYC).", "r²SCAN+rVV10 single point, 4 runs (9 atoms): from 8 s (4×4×4 k-mesh, spin-polarised, light settings) to 21 s (3×3×3 k-mesh, spin-polarised) on 4 vCPUs (Intel Xeon), summing to 57 s.", "r²SCAN+rVV10 single point, 8 runs (spin-polarised): from 5 s (9 atoms, 5×5×5 k-mesh) to 18 s (18 atoms, 64 k-points) on 16 vCPUs, summing to 90 s.", "r²SCAN+rVV10 relaxation, 2 runs (9 atoms, spin-polarised): 5 s (3×3×3 k-mesh, 6 steps) and 11 s (5×5×5 k-mesh, 7 steps) on 16 vCPUs (AMD EPYC).", "r²SCAN+rVV10 single point with band energies, 3 runs (18 atoms, spin-polarised): from 15 s (32 k-points, bands at 10 k-points) to 29 s (64 k-points, bands at 27 k-points) on 16 vCPUs (Intel Xeon), summing to 69 s.", "r²SCAN+rVV10+SOC single point with band energies, 2 runs (18 atoms, 32 k-points): 23 s (with a search for the band edges over many further k-points) and 24 s (bands at 10 k-points) on 16 vCPUs (AMD EPYC).", "Together these used 64 vCPU-minutes."]}}